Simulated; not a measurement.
{"formula": "La2MgNi3As4", "space_group": "P-4m2", "property": "electric field gradients and quadrupole couplings", "method": {"name": "r²SCAN", "program": "our DFT code", "known_error": "In our tests on 74 crystals, 83 quadrupole couplings of various elements lay typically 10% from the measured ones, and within 25% four times in five, though small ones can be far off."}, "notes": ["The gradients are for atoms at rest. Vzz is the tensor's principal value of largest size. A coupling is the size of eQVzz/h, for the isotope's tabulated quadrupole moment Q (Stone, IAEA, INDC(NDS)-0833, 2021). A site's number counts its element's sites in the structure's order."], "caution": "Some of these results are doubtful; see the notes after them.", "structure": {"cell": {"a": 4.28, "c": 9.92}, "sites": [["La", "2g", 0, 0.5, 0.2652], ["Mg", "1a", 0, 0, 0], ["Ni", "1b", 0.5, 0.5, 0], ["Ni", "2g", 0, 0.5, 0.6059], ["As", "1c", 0.5, 0.5, 0.5], ["As", "1d", 0, 0, 0.5], ["As", "2g", 0, 0.5, 0.8529]], "relaxed_in": "r²SCAN", "starting_structure": "a calculated one from the Alexandria database"}, "values": {"sites": {"La": {"Vzz_1e21_V_per_m2": -1.64, "asymmetry": 0.96, "isotope": "139La", "quadrupole_coupling_size_MHz": 8.17, "highest_NQR_line_MHz": 1.58}, "Mg": {"Vzz_1e21_V_per_m2": -0.01}, "Ni1": {"Vzz_1e21_V_per_m2": 0.64, "asymmetry": 0.0, "isotope": "61Ni", "quadrupole_coupling_size_MHz": 2.52, "highest_NQR_line_MHz": 1.26}, "Ni2": {"Vzz_1e21_V_per_m2": -0.93, "asymmetry": 0.67, "isotope": "61Ni", "quadrupole_coupling_size_MHz": 3.63, "highest_NQR_line_MHz": 1.94}, "As1": {"Vzz_1e21_V_per_m2": -11.5, "asymmetry": 0.0, "Vzz_axis": "along c", "isotope": "75As", "quadrupole_coupling_size_MHz": 86.2, "highest_NQR_line_MHz": 43.1}, "As2": {"Vzz_1e21_V_per_m2": -13.3, "asymmetry": 0.0, "Vzz_axis": "along c", "isotope": "75As", "quadrupole_coupling_size_MHz": 100, "highest_NQR_line_MHz": 50.1}, "As3": {"Vzz_1e21_V_per_m2": -5.17, "asymmetry": 0.61, "Vzz_axis": "at right angles to c", "isotope": "75As", "quadrupole_coupling_size_MHz": 38.9, "highest_NQR_line_MHz": 20.6}}}, "ground_state": {"method": "r²SCAN", "program": "our DFT code", "energy_above_hull_meV_per_atom": 73, "magnetic_order": "none"}, "notes_on_the_results": {"notes": ["By Löwdin's projections, As1's p orbital along the axis of Vzz holds 1.34 electrons, and the two across it 1.16 each on average; As2's p orbital along the axis of Vzz holds 1.35 electrons, and the two across it 1.15 each on average; As3's p orbital along the axis of Vzz holds 1.45 electrons, and the two across it 1.39 each on average. These counts move charge from anions to cations, so they compare only between sites with like neighbours, and to about 0.03 electron. In our tests an imbalance of under 0.2 electron followed the gradient poorly.", "The gradient at Ni1 and Ni2 is less sure than the known error says. In our repeats of gradients over 0.3 × 10²¹ V/m² that passed our other checks, our DFT code's and VASP's sizes differed by over a quarter at 17 of 48 sites of Ni and 12 of 44 of Ir, against 4% of all others.", "At La, Mg, Ni1 and Ni2, a coarser mesh of k-points may change the gradient by up to a quarter, or by 0.04 × 10²¹ V/m² where it is small.", "At Mg the asymmetry comes out as 0.00, and 25Mg's coupling and highest NQR line as 0.035 and 0.01 MHz. Only Vzz is given as a value, and it shows only that the gradient is near zero, since in a metal so small a one may be mostly the k-mesh's noise.", "Where the asymmetry is near 1, Vzz's sign and axis say little."]}, "run_times": {"this_property": ["Our DFT code, r²SCAN single point with electric field gradients (10 atoms, 2,250 k-points): 35 s on 16 vCPUs (AMD EPYC).", "Our DFT code, r²SCAN single point with electric field gradients (10 atoms, 1,024 k-points): 77 s on 4 vCPUs (AMD EPYC).", "Our DFT code, r²SCAN single point (10 atoms, 486 k-points): 60 s on 4 vCPUs (AMD EPYC).", "Together these used 18 vCPU-minutes."]}}